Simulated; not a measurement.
{"formula": "CuAlO2", "space_group": "P6_3/mmc", "property": "point defect", "of": {"defect": "Si on Al's site"}, "method": {"name": "HSE06 supercell at one k-point, with the atoms held where r²SCAN left them after a search in PBEsol, and corrected for its size", "program": "VASP 6.6.1, with our DFT code for the band gap and the permittivities, and pydefect 0.10.1 for the correction", "known_error": "Twenty donors' levels were 0.13 eV from measured ones on average, but the eight deeper than 0.1 eV were 0.3 off and the worst 1.2."}, "notes": ["Charges from +1 to −1 were calculated, in a supercell of 96 atoms whose images lie 9.9 Å apart. There, at one mean-value k-point, away from Γ, VASP relaxed eleven defect structures with PBEsol, and then, with r²SCAN, the best at each charge that the defect held. A relaxation stops, often at its first step in the second functional, once it is predicted to gain under 4 meV more in the first or 8 meV in the second, and that gain is counted. One that runs out of steps may have up to 50 meV left. The size correction (after Kumagai and Oba) uses a static permittivity of 6.7 to 10.2 by axis.", "Only the nearest neighbours are listed, so longer bonds may be left out.", "The remaining notes are on the crystal's structure and ground state.", "r²SCAN puts Cu's and Ag's filled d levels too high, so such a compound's gap is typically 0.8 to 1.5 eV too narrow, and can close."], "caution": "Some of these results are doubtful; see the notes after them.", "values": {"host_band_gap_eV": 3.49, "stable_charges": [1, 0], "transition_levels": [{"charges": "+1/0", "above_valence_band_eV": 3.37, "below_conduction_band_eV": 0.12, "kind": "shallow donor"}]}, "structure": {"cell": {"a": 2.845, "c": 11.295}, "sites": [["Cu", "2c", "1/3", "2/3", 0.25], ["Al", "2a", 0, 0, 0], ["O", "4f", "1/3", "2/3", 0.0853]], "relaxed_in": "r²SCAN", "starting_structure": "a measured one from the Crystallography Open Database"}, "ground_state": {"method": "r²SCAN", "program": "our DFT code", "energy_above_hull_meV_per_atom": 0, "magnetic_order": "none"}, "notes_on_the_results": {"notes": ["VASP then ran HSE06 on three of the defect's structures and on the perfect cell, with the atoms held. Those are the states that were stable in r²SCAN or might become so, and the hybrid hasn't tested any other charge. The valence-band top is the perfect cell's highest level, moved by r²SCAN's step from its k-point to the true top, and the gap of 3.5 eV is HSE06's by our DFT code.", "As the Fermi level rises through the gap, the defect's charge goes from +1 to 0. (+1/0) is shallow: no deeper state of its electron was found, and a hydrogen-like model with a calculated band mass of 0.72 free-electron masses binds it by roughly 0.12 eV. No negative state was found to be stable in the gap (though the crossing (+1/−1) lies only 0.11 eV inside the conduction band).", "Counting from the valence-band top, the study from r²SCAN's energies, in the same gap, has (+1/0) shallow, about 0.12 eV from the conduction-band bottom by a hydrogen-like model.", "At a charge of +1, it has 6 O at 1.81 Å, where Al had 6 O at 1.90 Å.", "In HSE06 some of the charge is in a band at a charge of 0, so that state is left out.", "These further numbers aren't settled. A state at a charge of 0 isn't counted, since some of the charge is in a band. If it is counted, then by HSE06's own states, at +1, 0 and −1, (+1/0) lies 0.14 eV below the conduction-band bottom. The energy of so spread an electron depends on the cell. At its one k-point, the perfect crystal's lowest empty level lies 0.33 eV above the conduction-band bottom, and the electron gains up to 0.14 eV by exchange with itself.", "A shallow level's depth isn't the hybrid's own, since the model takes its mass and permittivity from the study in r²SCAN. HSE06 often makes so wide a gap too narrow, by a few tenths of an eV or, in the widest, by over 2 eV, so levels may lie further from one edge or both than is given, and one just inside the true gap may be missed."]}, "run_times": {"this_property": ["Our DFT code, r²SCAN single point (8 atoms, 128 k-points): 3 s on 4 vCPUs (AMD EPYC 9R45).", "Our DFT code, HSE06 single point with band energies (8 atoms, 128 k-points, bands at 4 k-points): 19 s on 16 vCPUs (Intel Xeon).", "Our DFT code, r²SCAN single point with band energies (8 atoms, 300 k-points, bands at 4 k-points): 5 s on 4 vCPUs (Intel Xeon 6975P-C).", "Our DFT code, r²SCAN DFPT Γ-point phonons, permittivity and Born charges with their ground state (8 atoms, 300 k-points, further k-points of its own for the field's response): 28 s on 4 vCPUs (AMD EPYC 9R45).", "pydefect, finite-size charge corrections, 12 runs: 2 to 3 s each on 4 vCPUs, summing to 29 s.", "Its runs, timed or not, include those on the perfect crystal, and the semilocal search for the defect's structures."]}}